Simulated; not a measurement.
{"formula": "W2RhPt", "space_group": "Pmm2", "property": "optical response and colour of a metal", "method": {"name": "r²SCAN", "program": "dft", "known_error": "In our tests on 21 metals, its reflectance near 633 nm missed the measured one by 4 percentage points in the median, but by 19 to 28 in copper, TiN and AuAl₂, and in an earlier test by 38 in VN."}, "notes": ["The spectrum is that of independent particles, without local fields or spin–orbit coupling. The free electrons' damping isn't calculated, but taken as 0.1 eV. The transitions between bands are smeared by 0.1 eV, and their lifetimes, which would smooth peaks and dips, are left out.", "A reflectance is a flat surface's at normal incidence, and the colour is that of its mirror reflection in daylight. They and ε are means over polarisations. The film is free-standing and has that mean ε, and the sunlight is AM1.5G. The sphere is far smaller than the wavelength, and a value for a range is a mean over photon energy. The dip is the lowest clear local minimum from 390 to 750 nm, and its place is only rough.", "The lowest plasmon is taken as the first energy at which ε₁ rises through zero with an ε₂ under 2, or under 5 if that zero is sharp. The strongest peak of energy loss can lie far higher. Over 8 eV ε₁ often grazes zero, so the plasmon can be many eV wide, and another zero could have counted. Its energy hasn't been tested against measurement."], "values": {"unscreened_plasma_energy_of_free_electrons_eV": 5.73, "least_unscreened_plasma_energy_over_polarisations_eV": 4.37, "polarisation_of_plasmon_and_onset": "along a", "lowest_plasmon_eV": 14.23, "interband_onset_eV": null, "reflectance_percent": {"450 nm": 55, "550 nm": 54, "633 nm": 54, "650 nm": 55}, "permittivity_at_633_nm": {"ε1": 6.3, "ε2": 25}, "dip_in_reflectance": {"wavelength_nm": 500, "reflectance_percent": 53}, "interband_ε2": {"0.5 eV": 40, "0.75 eV": 41, "1 eV": 36, "1.25 eV": 34, "1.5 eV": 27, "2 eV": 24, "3 eV": 29, "5 eV": 14}, "colour_CIELAB": {"L*": 78, "a*": 1, "b*": -1, "C*": 2}, "sunlight_absorbed_by_an_opaque_piece_percent": 40, "daylight_through_a_10_nm_film_percent": 18, "width_of_hyperbolic_range_eV": 0.0, "absorption_of_a_small_sphere_in_water_um2_per_um3": {"400 to 700 nm": 8.2, "700 to 1350 nm": 4.4}, "mean_interband_ε2_from_800_to_2500_nm": 35}, "structure": {"cell": {"a": 2.739, "b": 4.454, "c": 4.891}, "sites": [["W", "1a", 0, 0, 0], ["W", "1b", 0, 0.5, 0.3351], ["Rh", "1c", 0.5, 0, 0.4963], ["Pt", "1d", 0.5, 0.5, 0.8334]], "relaxed_in": "r²SCAN", "starting_structure": "a calculated one from the Alexandria database"}, "ground_state": {"method": "r²SCAN", "program": "dft", "energy_above_hull_meV_per_atom": 14, "magnetic_order": "none"}, "notes_on_the_results": {"notes": ["The free electrons' plasma energy is 5.73 eV (6.8 along a, 5.7 along b and 4.4 along c). The plasmon is given for light polarised along a, where the crystal conducts best. That polarisation's ε₁ first rises through zero at 1.59 eV, but with an ε₂ of 29 that is too damped to count as a plasmon. The lowest zero that is sharp, or has little loss, is the plasmon at 14.23 eV.", "Up to 8 eV, the mean ε₂ of the transitions between bands has a local peak of 29 at 3.0 eV. For light polarised along a, the ε₂ of the transitions between bands is already over 1 at 0.3 eV, the lowest energy that is looked at, so no onset is given. A clear window, in which it stays under 1 just above the plasmon, is looked for only where the plasmon lies under 5 eV.", "At 633 nm, by axis, ε is −0.18 + 29i along a, 4.1 + 27i along b and 15 + 18i along c. Depending on the polarisation, it reflects 60% along a, 56% along b and 47% along c, a contrast of 12 points by the unrounded values.", "The absorption of a small sphere of it in water has no strong, clear peak between 0.5 and 5 eV, but rises to 34 μm² per μm³ by 5 eV. The sphere's plasmon needs ε₁ near −3.5 and a small ε₂.", "From 0.63 eV to 1.59 eV, ε₁ is negative for one polarisation and positive for another, and that is the widest of several such stretches. But to count as hyperbolic it has to be larger in size than ε₂ in both, and no such range is 0.05 eV wide. Within that stretch it comes nearest at 1.44 eV, where ε is −7.5 + 33i along a, −0.75 + 34i along b and 5.1 + 22i along c."]}, "run_times": {"this_property": ["r²SCAN single point with independent-particle optics (4 atoms, 924 k-points, 462-point k-mesh for the optics, 72 bands, k·p interpolation between the k-points): 62 s on 4 vCPUs (AMD EPYC)."]}}